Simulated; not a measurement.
{"formula": "Cr23C6", "space_group": "Fm-3m", "property": "a calculation that gave no result", "of": {"calculation": "quasi-harmonic phonons", "settings": {"functional": "r2SCAN", "axes": false}}, "method": {"name": "quasi-harmonic phonons, for the crystal as relaxed in r²SCAN", "program": "dft"}, "notes": ["The remaining notes are on the crystal's structure and ground state.", "r²SCAN puts the magnetic metals Cr, Fe and Co too low in energy beside many of their compounds, so one that has been made can seem unstable, most of all where that element is among its competing phases.", "r²SCAN can give a metal moments that are too large, or that the real one lacks, and can choose the wrong order."], "caution": "Some of these results are doubtful; see the notes after them.", "structure": {"cell": {"a": 10.715}, "sites": [["Cr", "4a", 0, 0, 0], ["Cr", "8c", 0.25, 0.25, 0.25], ["Cr", "32f", 0.3824, 0.3824, 0.3824], ["Cr", "48h", 0, 0.17, 0.17], ["C", "24e", 0.2733, 0, 0]], "relaxed_in": "r²SCAN", "starting_structure": "a measured one from the Crystallography Open Database"}, "ground_state": {"method": "r²SCAN", "program": "dft", "energy_above_hull_meV_per_atom": 95, "magnetic_order": "ferrimagnetic", "kind_of_order_is_decided_in_this_method": false}, "notes_on_the_results": {"notes": ["The expansion isn't settled, since in at least one of its runs a moment ended 0.6 μB from its value in the relaxed crystal, because either the moments are delicate or that run settled in another magnetic state.", "The remaining notes are on the crystal's structure and ground state.", "The magnetic order is undecided, since most of the net moment is that of Cr spins, alone or in chains or layers, on which the other spins' couplings largely cancel, and no order was obtained that differs only in that these alternate.", "In its magnetic order, a distortion strains the crystal by up to 0.3% and shifts atoms by up to 0.07 Å, which is averaged out in the structure that is given."]}, "run_times": {"this_calculation": ["The learned potential PET-OMat, relaxation, and quasi-harmonic phonons in supercells (29-atom unit cell): 3.4 min on 4 vCPUs (Intel Xeon).", "r²SCAN single point, 184 runs (29 atoms, 5×5×5 k-mesh, spin-polarised): 2.0 to 3.4 min each on 16 vCPUs (AMD EPYC), summing to 8.4 h.", "Together these used 134 vCPU-hours."]}}